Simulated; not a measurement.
{"formula": "Mg2TeSe", "space_group": "Cm", "property": "spontaneous polarisation and its reversal", "method": {"name": "r²SCAN+rVV10, by the Berry phase along a path from a relaxed non-polar structure, at 0 K", "program": "The DFT code, with our own scripts for that structure, the path, the branch and the barrier", "known_error": "The error of these figures isn't known, since our tests against measurement counted no such run."}, "notes": ["Of six far references that were found, DFT was given only the two that a learned potential, PET-OMat, chose after relaxing each itself. No value here is the potential's.", "References were sought only in the crystal's primitive cell. An antipolar order that needs a larger cell wasn't tried, and could lie far lower, even below the crystal.", "The search can miss a real ferroelectric, as in our tests it did NaNO₂, which reverses by turning its groups.", "The values leave out spin–orbit coupling.", "The remaining notes are on the crystal's structure and ground state.", "The gap in r²SCAN+rVV10 is typically 20 to 30% too narrow, by our tests.", "With spin–orbit coupling a gap in r²SCAN+rVV10 is usually too narrow, so it needn't be nearer the real one than the gap without."], "caution": "Some of these results are doubtful; see the notes after them.", "structure": {"cell": {"a": 14.476, "b": 4.377, "c": 7.567, "beta": 100.3}, "sites": [["Mg", "2a", 0, 0, 0], ["Mg", "2a", 0.2345, 0, 0.7426], ["Mg", "2a", 0.4795, 0, 0.4596], ["Mg", "2a", 0.7451, 0, 0.2121], ["Te", "2a", 0.4294, 0, 0.7971], ["Te", "2a", 0.6741, 0, 0.5307], ["Se", "2a", 0.1814, 0, 0.0488], ["Se", "2a", 0.9257, 0, 0.2862]], "relaxed_in": "r²SCAN+rVV10", "starting_structure": "a calculated one from the Alexandria database"}, "values": {"spontaneous_polarisation_μC_per_cm2": null, "switching_barrier_upper_bound_meV_per_atom": null, "polar_well_depth_upper_bound_meV_per_atom": null, "ideal_switching_field_upper_bound_MV_per_cm": null}, "ground_state": {"method": "r²SCAN+rVV10", "program": "dft", "energy_above_hull_meV_per_atom": 26, "magnetic_order": "none"}, "notes_on_the_results": {"notes": ["This run failed a check, so its figures are only in these notes, as calculated, and aren't given as values. The route that was found is so long and so high that it says little of the crystal's own polarisation.", "The polarisation came out as 51.3 μC/cm², along [−1 0 −1]. The polarisation is the change from the reference, a non-polar structure halfway to the reversed crystal, on the one branch that the Berry phase follows over 10 points of a path from there to the crystal, which are interpolated and not relaxed. It is the charge that this route carries, and one that moves other atoms, or turns whole molecules, can give another size or the opposite sign.", "Relaxed with its symmetry held, the reference has space group R-3m, and came out 26.1 meV per atom above the crystal.", "With its own axes and origin, it has a = 4.027 Å and c = 19.75 Å, with Mg at 6c (0, 0, 0.2445), Te at 3a (0, 0, 0) and Se at 3b (0, 0, 0.5).", "From the reference to the crystal, the crystal's sites move along the polarisation by Mg1 +0.55, Mg2 +1.38, Mg3 +0.75, Mg4 +1.17, Te1 −0.33, Te2 +0.40, Se1 +0.26 and Se2 −0.26 Å, measured from the mean of the Se atoms. The largest shift in any direction is 1.63 Å, of Mg.", "Barrier to reversal: at most 175 meV per atom, at 44% of the way from the crystal to the reference. The points between the two are interpolated and not relaxed, so the hump may be far smaller or absent on a better path, and another route could be easier. Without the hump, the barrier would be the reference's own height.", "Ideal switching field: at most 102 MV/cm, from the path's steepest slope of the energy against the polarisation, with the whole crystal turning over at once. Real crystals switch at far lower fields, by moving the walls between domains, if they don't break down first.", "The path has a gap at every point that was calculated, and the reference's is 1.04 eV.", "Another reference, in space group P4/mmm, lies 50.0 meV per atom above the crystal. Its unrelaxed path's barrier is 185 meV per atom. It gives the same polarisation.", "The search found only far references, which take a large shear, or a shift of over 1.2 Å for some atom or 0.56 Å as a root mean square. A real crystal may well not switch by so long a route."]}, "run_times": {"this_property": ["The learned potential PET-OMat, screening of polarisation-switching paths (8 atoms, 6 paths): 18 s on 4 vCPUs (Intel Xeon).", "r²SCAN+rVV10 relaxation, 2 runs (8 atoms, 48 k-points, 10 steps): 10 to 14 s each on 16 vCPUs (AMD EPYC).", "r²SCAN+rVV10 relaxation, 2 runs (8 atoms, 54 k-points): 19 s (4 steps) and 24 s (5 steps) on 4 vCPUs (Intel Xeon).", "r²SCAN+rVV10 single point, 4 runs: from 6 s (4 atoms, 500 k-points) to 15 s (8 atoms, 224 k-points) on 4 vCPUs (AMD EPYC), summing to 40 s.", "r²SCAN+rVV10 single point with band energies, 4 runs (4 atoms): from 3 s (108 k-points, bands at 8 k-points) to 4 s (96 k-points, bands at 78 k-points) on 4 vCPUs (Intel Xeon), summing to 14 s.", "r²SCAN+rVV10 single point with Berry-phase polarisation, 19 runs (8 atoms): from 9 s to 25 s (both of those: 6×6×6 k-mesh) on 16 vCPUs, summing to 4.5 min.", "r²SCAN+rVV10 single point with Berry-phase polarisation (8 atoms, 6×6×6 k-mesh): 9 s on 4 vCPUs (Intel Xeon).", "Together these used 87 vCPU-minutes."]}}